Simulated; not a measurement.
{"formula": "BaAlV2O8", "space_group": "P-3m1", "property": "relaxed structure and formation energy", "method": {"name": "r²SCAN", "program": "dft", "known_error": "On oxides and halides in our tests, it missed measured formation enthalpies by 0.07 eV per atom and volumes by 1% on average. Its competing phases and elements may have used any of our builds. Put on one zero, their energies agreed within 0.13 meV per atom in nine of ten, but about one magnetic run in fifty ended in another state."}, "notes": ["A learned potential took the relaxation's first steps, and DFT finished it. No distortion of lower symmetry was looked for, except any that an order of spins or orbitals brings, so the crystal may be unstable against one.", "The hull is built from a list of measured and predicted phases of these elements, in the same method. Most of those were relaxed by a learned potential and then loosely by DFT, which in a few left the potential's cell as it was.", "In our tests the cohesive energies of 22 transition metals missed by 0.4 eV per atom on average, and a compound carries its elements' errors in proportion.", "The states at the Fermi level are averaged over about 0.1 eV.", "A label such as O1 counts that element's sites, in the structure's order.", "The formation energy is relative to bcc Ba, fcc Al, bcc V and O₂ molecules.", "Our list of phases has no other structure of this formula, so none was compared.", "r²SCAN can give a metal moments that are too large, or that the real one lacks, and can choose the wrong order."], "caution": "Some of these results are doubtful; see the notes after them.", "structure": {"cell": {"a": 5.41, "c": 7.103}, "sites": [["Ba", "1a", 0, 0, 0], ["Al", "1b", 0, 0, 0.5], ["V", "2d", "1/3", "2/3", 0.2674], ["O", "2d", "1/3", "2/3", 0.0333], ["O", "6i", 0.1588, 0.8412, 0.3407]], "relaxed_in": "r²SCAN", "before_relaxation": {"source": "a calculated one from the Alexandria database", "space_group": "P-3m1", "cell": {"a": 5.493, "c": 7.222}, "sites": [["Ba", "1a", 0, 0, 0], ["Al", "1b", 0, 0, 0.5], ["V", "2d", "1/3", "2/3", 0.2699], ["O", "2d", "1/3", "2/3", 0.0348], ["O", "6i", 0.1579, 0.8421, 0.3418]]}}, "values": {"formation_energy_eV_per_atom": -2.736, "energy_above_hull_meV_per_atom": 92, "cohesive_energy_eV_per_atom": 5.88, "band_gap_eV": 0.0, "states_at_fermi_level_per_eV_per_atom": 0.41, "unenhanced_sommerfeld_coefficient_mJ_per_K2_per_mol_of_atoms": 0.97, "density_g_per_cm3": 3.64, "volume_Å3_per_atom": 15.0, "magnetic_order": "ferromagnetic", "kind_of_order_is_decided_in_this_method": false, "net_moment_μB_per_formula_unit": 1.0, "dimensions_of_bonding": 3, "is_polar": false, "nearest_neighbours_Å": {"V–O": 1.66, "Al–O": 1.87, "Ba–O": 2.84}, "neighbours": {"Ba": "12 O (6 at 2.84 and 6 at 3.13 Å)", "Al": "6 O at 1.87 Å [AlO₆ octahedron]", "V": "4 O (1 at 1.66 and 3 at 1.72 Å) [VO₄ tetrahedron]", "O1": "1 V at 1.66 Å and 3 Ba at 3.13 Å", "O2": "1 V at 1.72 Å, 1 Al at 1.87 Å (V–O–Al 160°) and 1 Ba at 2.84 Å"}, "shortest_distances_of_other_pairs_Å": {"Al–V": 3.53, "Ba–Al": 3.55, "Ba–V": 3.66}, "lowest_mixture_of_other_formulas": [{"formula": "AlVO4", "space_group": "P-1", "share_of_atoms": 0.5, "formation_energy_eV_per_atom": -2.858, "structure_is_from": "the Materials Project"}, {"formula": "Ba2V2O7", "space_group": "P-1", "share_of_atoms": 0.458, "formation_energy_eV_per_atom": -3.049, "structure_is_from": "the Materials Project"}, {"formula": "O2", "space_group": "C2/m", "share_of_atoms": 0.042, "formation_energy_eV_per_atom": -0.028, "structure_is_from": "the Materials Project"}], "energy_above_that_mixture_meV_per_atom": 92}, "notes_on_the_results": {"notes": ["Through its 12 O, Ba shares faces with 2 Al, and edges with 6 Ba and 6 V. Through its 6 O, Al shares faces with 2 Ba, and corners with 6 V. Through its 4 O, V shares edges with 3 Ba, and corners with 3 Al.", "The magnetic order is undecided, since a rougher run with opposed spins, which are slight within the atomic spheres, ended near or below parallel spins and wasn't followed up.", "Its Fermi level lies about 0.5 eV below a gap of about 3.4 eV, with 1 hole between them for every 12 atoms. The crystal's carriers and moments are those of holes in its anions' p bands. A functional without exact exchange spreads such holes too far, and so can a hybrid on the same symmetric structure. A real crystal would probably trap them, on single anions or in bonds between two, and not be a magnetic metal."]}, "run_times": {"relaxation_and_ground_state": ["The learned potential PET-OMat, first guess at the structure, which DFT may not use (12 atoms): 11 s on 4 vCPUs (AMD EPYC).", "r²SCAN single point, 5 runs (12 atoms): from 7 s (144 k-points, light settings) to 19 s (144 k-points, spin-polarised, light settings) on 4 vCPUs (AMD EPYC), summing to 60 s.", "r²SCAN single point, 5 runs (spin-polarised): from 9 s to 18 s (both of those: 24 atoms, 72 k-points, light settings) on 16 vCPUs (AMD EPYC), summing to 63 s.", "r²SCAN relaxation, 2 runs (12 atoms, 288 k-points, 5 steps): 7 s and 8 s (spin-polarised) on 16 vCPUs (AMD EPYC).", "r²SCAN single point with band energies, 2 runs (12 atoms, 486 k-points, spin-polarised): 8 s (bands at 3 k-points) and 20 s (bands at 131 k-points) on 16 vCPUs (AMD EPYC).", "Together these used 33 vCPU-minutes."]}}